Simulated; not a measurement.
{"title": "GeH₃* → GeH₂* + H*, at the two atoms of one dimer (Si–GeH₃ and Si–H) on Si(001)-2×1, with one P atom just under the site", "sort": "decomposition of an adsorbed fragment", "process": "epitaxy on Si from the vapour, or its doping, pretreatment or contamination", "equation": "GeH₃* → GeH₂* + H*", "surface": "Si(001)-2×1, with one P atom just under the site: rows of dimers, eight to a cell. It is clean but for the reacting site. The site is the two atoms of one dimer (Si and Si), of which the first bears GeH₃ and the second H. In the equation, * marks a group on the surface.", "series": [{"series": "decomposition of an adsorbed fragment, as a guest atom changes (reaction: GeH₃* → GeH₂* + H*; crystal: Si; face: (001)-2×1; cover of the other sites: none; other atom's group: H; at the two atoms of one dimer (Si–GeH₃ and Si–H))", "what_changes": "a guest atom", "here": "with one P atom just under the site"}, {"series": "decomposition of an adsorbed fragment, as the reaction changes (crystal: Si; face: (001)-2×1; cover of the other sites: none; site: the two atoms of one dimer; other atom's group: H; a guest atom: with one P atom just under the site)", "what_changes": "the reaction", "here": "GeH₃* → GeH₂* + H*, at the two atoms of one dimer (Si–GeH₃ and Si–H)"}], "method": {"slab": "The slab has 7 atomic layers, and was built at the bulk's r²SCAN+rVV10 lattice constants. Its lowest two layers are held, as is the underside's ending of H. The top's reconstruction and cover were chosen, and weren't tested against others. For this record DFT relaxed all but the 64 held atoms of the slab's 149 (GeSi₁₁₁PH₃₆), in a periodic cell of 15.37 by 15.37 Å at 90° (2.36 nm²) that is 25 Å high.", "dft": "Plane-wave PAW DFT in our DFT code, with a cutoff of 510 eV (around which the plane waves fade out), the single k-point (0.25, 0.25), Gaussian smearing of 0.02 eV and a dipole correction. Structures were converged on r²SCAN+rVV10's own forces, to 0.03 eV/Å unless a doubt says otherwise, by our optimiser, in which a learned potential only chooses the next point. Each energy is then a single point with a search for lower electronic states, magnetic ones included. The values in HSE06-D3(BJ), rev-vdW-DF2 and RPBE are such single points on r²SCAN+rVV10's structures, and not those methods' own minima or saddles. RPBE has no dispersion term, so can put a state that dispersion binds, as it does a large adsorbed molecule, far too high.", "search": "Paths were searched with the potential PET-MAD (PET-MAD-S 1.6, learned from r²SCAN without spin), with D3(BJ) added. From 13 choices of reacting atoms it relaxed 112 poses with the bonds half made, tried to climb from 16 of them to saddles, and drove the bonds from 10 other starts, and found 10 paths, repeats included. The choices were of these sorts: the group's H moves to a surface Si atom that is two bonds from its site, and its Ge atom bonds to a surface Si atom that is bonded to its site; the group's H moves to a surface Si atom that is two bonds from its site, and its Ge atom bonds to a surface Si atom that is two bonds from its site; the group's H moves to a surface Si atom that is two bonds from its site, and its Ge atom bonds to a surface Si atom that is three or more bonds from its site; the group's H moves to a surface Si atom that is three or more bonds from its site, and its Ge atom bonds to a surface Si atom that is bonded to its site; the group's H moves to a surface Si atom that is three or more bonds from its site, and its Ge atom bonds to a surface Si atom that is two bonds from its site; the group's H moves to a surface Si atom that is three or more bonds from its site, and its Ge atom bonds to a surface Si atom that is three or more bonds from its site. 3 of the lowest paths were then tried in DFT. The record gives one that runs downhill from the gas if there is one, and otherwise the lowest, preferring those without side reactions. Each saddle has a negative curvature in DFT, and was followed down on both sides. A lower path, or another reaction altogether, may exist.", "zero_point_terms": "They are harmonic, from the vibrations of 13 atoms at and around the reacting bonds, with all the others held. Each is for r²SCAN+rVV10's own states, and needn't suit a method whose value is between others.", "warnings": "The optimiser's points go through the program's interface for dynamics, which can warn of a trajectory's energy whenever the search jumps to an unrelated structure. A real change of electronic state at a given structure shows against its single point, and is then listed as a doubt."}, "known_errors": ["This sort of step missed our check against measurements. Against a barrier that we estimated from the measured lifetime of SiH₃ on Si(001) and an assumed prefactor, with zero-point terms added and the lowest of our mechanisms, r²SCAN+rVV10 was 0.34 eV too low (36% of its size). On the same structures the error was 0.34 eV (37%) in HSE06-D3(BJ), 0.53 eV (56%) in rev-vdW-DF2, 0.40 eV (43%) in RPBE.", "In 94 random steps of this kind, a second search with two to four times the tries found a path more than 0.1 eV lower, or one with no barrier, in 6, where barriers averaged 1.0 eV. Six slower ones hadn't ended, and neither search can find a mechanism that wasn't among its routes.", "On our structures, mostly of non-metals, VASP's single points repeated 133 of r²SCAN+rVV10's barriers to 0.008 eV on average (1% of their mean size), and 159 reaction energies to 0.012 eV (1%). A finer k-mesh moved such values by under 0.01 eV on average (under 1%), and by 0.17 eV at most.", "Energies are electronic ones, extrapolated to no smearing, with no zero-point, thermal or entropy terms and no spin–orbit coupling. They hold for this slab and coverage, and the slab's size wasn't varied for this case."], "doubts": ["Some of these results are doubtful; see the notes after them."], "reacting_bonds": {"site_and_mechanism": "the group's H moves to a surface Si atom that is three or more bonds from its site, and its Ge atom bonds to a surface Si atom that is two bonds from its site", "bonds_to_form": ["H147–Si10", "Ge146–Si7"], "bonds_to_break": ["Ge146–H147"]}, "outcome": "One saddle was found on the path.", "values": [{"quantity": "barrier", "definition": "The energy of the saddle less that of the surface before the step. The path itself starts 0.17 eV above the latter, and no barrier between those two was calculated.", "eV": {"r²SCAN+rVV10": 0.63, "HSE06-D3(BJ)": 0.78, "rev-vdW-DF2": 0.74, "RPBE": 0.82}, "agreement": "The slab's 3 methods with dispersion span 0.15 eV, or 24% of r²SCAN+rVV10's value.", "zero_point_term_to_add_eV": {"r²SCAN+rVV10": -0.1}}, {"quantity": "reverse barrier", "definition": "The energy of the saddle less that of the path's end.", "eV": {"r²SCAN+rVV10": 1.74, "HSE06-D3(BJ)": 1.77, "rev-vdW-DF2": 1.62, "RPBE": 1.61}, "agreement": "The slab's 3 methods with dispersion span 0.15 eV, or 9% of r²SCAN+rVV10's value.", "zero_point_term_to_add_eV": {"r²SCAN+rVV10": -0.12}}, {"quantity": "reaction energy", "definition": "The energy of the path's end less that of the surface before the step. It's negative where the step releases energy. The product is the minimum in which this path ends, and may not be the lowest.", "eV": {"r²SCAN+rVV10": -1.11, "HSE06-D3(BJ)": -0.99}, "zero_point_term_to_add_eV": {"r²SCAN+rVV10": 0.02}}, {"quantity": "reaction energy to the lowest product found", "definition": "The same equation's energy, to the lowest product of a separate search over sites and conformers, which a learned potential proposed and DFT relaxed. No path to that product was calculated. This case's series take this value. Its route or site, before it relaxed: the group's H moves to a surface Si atom that is two bonds from its site, and its Ge atom bonds to a surface Si atom that is two bonds from its site. In it Si7 is bonded to P23, Si8, Si19 and Ge146; Si15 is bonded to H149, Si27, Si31 and Si16; Ge146 is bonded to H148, H147, Si11 and Si7; H149 is bonded to Si15.", "eV": {"r²SCAN+rVV10": -1.28, "HSE06-D3(BJ)": -1.21, "rev-vdW-DF2": -1.15, "RPBE": -1.11}, "agreement": "The slab's 3 methods with dispersion agree on the sign, and span 0.13 eV, or 10% of r²SCAN+rVV10's value. RPBE, without dispersion, has the same sign as r²SCAN+rVV10."}], "rate_constants": {"about": "log₁₀ of rates in s⁻¹ over one saddle at one site, by harmonic transition-state theory. Each takes its method's energies, and r²SCAN+rVV10's quantum vibrations of the atoms that the zero-point terms cover, with those under 50 cm⁻¹ raised to that. The spread is that of the methods with dispersion. It isn't the whole error, since tunnelling, other paths, anharmonic motion and the other atoms' entropy are left out. None is given where a barrier is too low for the theory, or from a molecule that the method binds by under 3kT. They haven't been checked against measurements, and aren't rates of growth or etching.", "tables": [{"of": "From the surface before the step over the saddle.", "rates": [{"celsius": 400, "log10_per_second": {"r²SCAN+rVV10": 8.6, "HSE06-D3(BJ)": 7.5, "rev-vdW-DF2": 7.8, "RPBE": 7.1}, "spread_in_decades": 1.1}, {"celsius": 600, "log10_per_second": {"r²SCAN+rVV10": 9.5, "HSE06-D3(BJ)": 8.7, "rev-vdW-DF2": 8.9, "RPBE": 8.4}, "spread_in_decades": 0.8}, {"celsius": 800, "log10_per_second": {"r²SCAN+rVV10": 10.1, "HSE06-D3(BJ)": 9.5, "rev-vdW-DF2": 9.7, "RPBE": 9.3}, "spread_in_decades": 0.6}, {"celsius": 1000, "log10_per_second": {"r²SCAN+rVV10": 10.6, "HSE06-D3(BJ)": 10.0, "rev-vdW-DF2": 10.2, "RPBE": 9.8}, "spread_in_decades": 0.6}]}, {"of": "Backwards from the path's end over the saddle.", "rates": [{"celsius": 400, "log10_per_second": {"r²SCAN+rVV10": 1.5, "HSE06-D3(BJ)": 1.3, "rev-vdW-DF2": 2.4, "RPBE": 2.5}, "spread_in_decades": 1.1}, {"celsius": 600, "log10_per_second": {"r²SCAN+rVV10": 4.4, "HSE06-D3(BJ)": 4.2, "rev-vdW-DF2": 5.1, "RPBE": 5.2}, "spread_in_decades": 0.9}, {"celsius": 800, "log10_per_second": {"r²SCAN+rVV10": 6.2, "HSE06-D3(BJ)": 6.1, "rev-vdW-DF2": 6.8, "RPBE": 6.8}, "spread_in_decades": 0.7}, {"celsius": 1000, "log10_per_second": {"r²SCAN+rVV10": 7.5, "HSE06-D3(BJ)": 7.4, "rev-vdW-DF2": 7.9, "RPBE": 8.0}, "spread_in_decades": 0.5}]}]}, "notes": ["HSE06-D3(BJ)'s values are less sure, since the program warned of the surface before the step, the saddle and the path's end (dispersion reference change)."], "states": {"about": "All of these are r²SCAN+rVV10's, unless a key names another method. An atom's number is its place in the cell, and a bonded neighbour is any atom within about 1.3 times the sum of the covalent radii, which at a saddle can be a mere contact. Energies count from the surface before the step, with any arriving gas far away. An imaginary wavenumber is from DFT's curvature along a direction that the optimiser's model gave, so its size is a lower limit. Stiff vibrations are the harmonic ones above 1300 cm⁻¹, of the atoms around the reacting bonds alone. Bader's charges are left out where their basins were doubtful, and on a slab with covalent bonds between like atoms, where their signs can mislead. Löwdin's are on another scale, and are too positive by the electrons that their orbitals miss, as their mean shows. Atoms' moments are Hirshfeld's. A slab's gap and edges are those of the whole thin slab at its k-points, surface states and underside included, so they aren't the material's own. Those points omit Γ, so they can overstate even the slab's gap, and serve only to compare states. The dipole is the whole cell's, and is positive where its positive end is on top.", "in_order": [{"state": "the surface before the step", "is": "a minimum", "energy_eV": 0.0, "lengths_Å": {"H147–Si10": 3.39, "Ge146–Si7": 3.94, "Ge146–H147": 1.53}, "stiff_vibrations_per_cm": [2123, 2138, 2152], "bonded_neighbours_Å": {"Si7": "P23 2.38, Si19 2.41, Si8 2.42", "Si10": "Si9 2.34, Si26 2.39, Si22 2.39", "Ge146": "H148 1.52, H147 1.53, H149 1.53, Si11 2.38", "H147": "Ge146 1.53"}, "loewdin_charges_e": {"Si7": -0.1, "Si10": -0.13, "Ge146": 0.26, "H147": -0.03, "mean of all atoms": 0.04}, "moments_muB": {"cell": 1.0, "Si8": 0.54}, "gap_eV": {"r²SCAN+rVV10": 0.35, "HSE06-D3(BJ)": 0.65}, "band_edges_from_the_vacuum_eV": {"r²SCAN+rVV10": {"highest_filled": -5.03, "lowest_empty": -4.67}, "HSE06-D3(BJ)": {"highest_filled": -5.13, "lowest_empty": -4.48}}, "dipole_e_Å": -0.27}, {"state": "the path's start", "is": "a minimum", "energy_eV": 0.17, "lengths_Å": {"H147–Si10": 3.52, "Ge146–Si7": 3.95, "Ge146–H147": 1.53}}, {"state": "the saddle", "is": "a saddle", "energy_eV": 0.63, "lengths_Å": {"H147–Si10": 1.69, "Ge146–Si7": 4.22, "Ge146–H147": 1.93}, "angles_deg": {"Ge146–H147–Si10": 157, "H147–Ge146–Si7": 112}, "imaginary_wavenumber_per_cm": 769, "stiff_vibrations_per_cm": [2088, 2118], "bonded_neighbours_Å": {"Si7": "P23 2.39, Si19 2.41, Si8 2.42", "Si10": "H147 1.69, Si26 2.35, Si22 2.35, Si9 2.44", "Ge146": "H148 1.53, H149 1.53, H147 1.93, Si11 2.41", "H147": "Si10 1.69, Ge146 1.93"}, "loewdin_charges_e": {"Si7": -0.11, "Si10": 0.14, "Ge146": 0.22, "H147": -0.06, "mean of all atoms": 0.04}, "moments_muB": {"cell": -1.0, "Si9": -0.63, "Si8": 0.54, "Ge146": -0.34, "Si10": -0.27}, "gap_eV": {"r²SCAN+rVV10": 0.42, "HSE06-D3(BJ)": 0.71}, "dipole_e_Å": -0.2}, {"state": "the path's end", "is": "a minimum", "energy_eV": -1.11, "lengths_Å": {"H147–Si10": 1.49, "Ge146–Si7": 2.45, "Ge146–H147": 4.4}, "stiff_vibrations_per_cm": [2054, 2105, 2171], "bonded_neighbours_Å": {"Si7": "P23 2.33, Si8 2.42, Si19 2.42, Ge146 2.45", "Si10": "H147 1.49, Si26 2.36, Si22 2.37, Si9 2.39", "Ge146": "H148 1.53, H149 1.54, Si7 2.45, Si11 2.46", "H147": "Si10 1.49"}, "loewdin_charges_e": {"Si7": 0.14, "Si10": 0.18, "Ge146": 0.19, "H147": -0.04, "mean of all atoms": 0.04}, "moments_muB": {"cell": 1.0, "Si9": 0.58, "Si3": 0.43, "Si4": -0.4}, "gap_eV": {"r²SCAN+rVV10": 0.47}, "dipole_e_Å": -0.18}]}, "structures": {"about": "Positions in Å of the reacting groups and the atoms that hold them, with the vacuum along +z. The slab is periodic in its plane, so two bonded atoms may be printed a cell apart. The minima and saddles are r²SCAN+rVV10's.", "the path's start": "Si7 8.24 3.96 15.22; Si8 10.63 3.84 14.87; Si9 0.66 7.69 14.89; Si10 3.05 7.70 14.95; Si11 8.31 7.63 14.88; Si19 7.79 2.06 13.80; Si22 3.81 5.80 13.79; P23 7.85 5.72 13.66; Si26 3.76 9.59 13.76; Ge146 7.23 7.35 16.98; H147 5.89 6.65 16.74; H148 8.05 6.54 17.97; H149 6.96 8.74 17.56", "the saddle": "Si7 8.21 3.97 15.21; Si8 10.60 3.84 14.86; Si9 0.80 7.68 14.97; Si10 3.25 7.68 14.98; Si11 8.15 7.65 14.86; Si19 7.78 2.06 13.80; Si22 3.81 5.78 13.72; P23 7.81 5.72 13.63; Si26 3.76 9.59 13.71; Ge146 6.42 7.55 16.54; H147 4.57 7.65 16.03; H148 6.37 6.30 17.42; H149 6.46 8.80 17.43", "the path's end": "Si7 8.51 4.10 14.93; Si8 10.90 3.93 15.28; Si9 0.69 7.68 14.90; Si10 3.07 7.69 15.00; Si11 8.34 7.47 14.90; Si19 7.77 2.05 13.87; Si22 3.81 5.80 13.78; P23 7.91 5.76 13.41; Si26 3.73 9.58 13.75; Ge146 7.57 5.75 16.48; H147 3.63 7.70 16.38; H148 8.03 5.81 17.94; H149 6.03 5.74 16.46"}, "notes_on_the_results": {"doubts": ["In at least one state a bare dimer is flat, with opposed spins, where the clean face's are buckled. ", "The program warned of the lowest product in HSE06-D3(BJ) (dispersion reference change).", "The single point of the path's start has a force of 0.39 eV/Å, where the run that made its structure had 0.02.", "The program warned of the electronic state or energy of the saddle (changed order)."]}, "run_times": ["relaxations with the learned potential PET-MAD and D3(BJ) (149 atoms): 88 s on 8 vCPUs (AMD EPYC).", "r²SCAN+rVV10 relaxation in our DFT code, with the learned potential PET-MAD choosing the steps, 16 runs (149 to 151 atoms): 203 to 2,742 s each on 16 vCPUs (AMD EPYC, Intel Xeon).", "r²SCAN+rVV10 single point in our DFT code, with a search for lower electronic states, 17 runs (149 atoms): 115 to 1,068 s each on 16 vCPUs (AMD EPYC, Intel Xeon).", "search for the step's paths with the learned potential PET-MAD and D3(BJ) (149 atoms): 2,357 s on 16 vCPUs (Intel Xeon).", "r²SCAN+rVV10 search for saddles and their ends in our DFT code, with the learned potential PET-MAD choosing the steps (149 atoms): 4,127 s on 16 vCPUs (AMD EPYC).", "rev-vdW-DF2 single point in our DFT code, with a search for lower electronic states, 2 runs (149 atoms): 119 to 260 s each on 16 vCPUs (AMD EPYC, Intel Xeon).", "RPBE single point in our DFT code, with a search for lower electronic states, 2 runs (149 atoms): 115 to 182 s each on 16 vCPUs (AMD EPYC, Intel Xeon).", "HSE06-D3(BJ) single point in our DFT code, with a search for lower electronic states (149 atoms): 19 s on one H200.", "rev-vdW-DF2 single points on 2 structures in our DFT code, with a search for lower electronic states (149 atoms): 629 s on 16 vCPUs (AMD EPYC).", "RPBE single points on 2 structures in our DFT code, with a search for lower electronic states (149 atoms): 480 s on 16 vCPUs (AMD EPYC).", "HSE06-D3(BJ) single points on 2 structures in our DFT code, with a search for lower electronic states (149 atoms): 48 s on one H200.", "r²SCAN+rVV10 force constants by finite differences in our DFT code, 3 runs (149 atoms): 2,060 to 2,891 s each on 16 vCPUs (AMD EPYC, Intel Xeon).", "search for the lowest product with the learned potential PET-MAD and D3(BJ) (149 atoms): 641 s on 16 vCPUs (AMD EPYC).", "HSE06-D3(BJ) single point in our DFT code, with a search for lower electronic states (149 atoms): 877 s on 16 vCPUs (Intel Xeon)."]}